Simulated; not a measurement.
{"formula": "CaCo3", "space_group": "R-3m", "property": "magnetic ground state among collinear orders", "method": {"name": "r²SCAN", "program": "dft", "known_error": "On metals of V to Ni other than oxides and halides in our tests, it told rightly whether a magnet has a net moment or is an antiferromagnet in 82 of 96, made strong magnets' net moments 14% too large on average, and gave moments to 13 of 22 that have no magnetic order. Its competing phases and elements may have used any of our builds. Put on one zero, their energies agreed within 0.13 meV per atom in nine of ten, but about one magnetic run in fifty ended in another state."}, "notes": ["The moments are spins alone, and a site's is that within a sphere whose radius is about 0.4 of its atom's shortest bond.", "A label such as Ca1 counts that element's sites, in the structure's order.", "Moments that are too large can reverse the polarisation's sign, as they do in iron.", "r²SCAN puts the magnetic metals Cr, Fe and Co too low in energy beside many of their compounds, so one that has been made can seem unstable, most of all where that element is among its competing phases.", "In our tests r²SCAN made most magnetic metals' net moments too large, a few by over half. A weak moment can be several times too large, and even a large one may not be real."], "caution": "Some of these results are doubtful; see the notes after them.", "structure": {"cell": {"a": 5.13, "c": 23.494}, "sites": [["Ca", "3a", 0, 0, 0], ["Ca", "6c", 0, 0, 0.1428], ["Co", "3b", 0, 0, 0.5], ["Co", "6c", 0, 0, 0.3315], ["Co", "18h", 0.1701, 0.8299, 0.2531]], "relaxed_in": "r²SCAN", "starting_structure": "a calculated one from the Open Quantum Materials Database"}, "values": {"magnetic_order": "ferromagnetic", "kind_of_order_is_decided_in_this_method": true, "net_moment_μB_per_formula_unit": 4.69, "magnetisation_T": 0.92, "site_moments_μB": {"Ca1": -0.14, "Ca2": -0.21, "Co1": 1.82, "Co2": 1.97, "Co3": 1.82}, "spin_polarisation_at_fermi_level_percent": -56, "list_of_orders": [{"order": "parallel spins", "energy_meV_per_magnetic_atom": 0}, {"order": "spins opposed in none of the Co2–Co3 pairs at 2.38 Å, all at 2.41 Å and all of the Co2–Co2 pairs at 2.96 Å", "energy_meV_per_magnetic_atom": 134}, {"order": "spins opposed in all of the Co2–Co3 pairs at 2.38 Å, none at 2.41 Å and all of the Co2–Co2 pairs at 2.96 Å", "energy_meV_per_magnetic_atom": 157}]}, "ground_state": {"method": "r²SCAN", "program": "dft", "energy_above_hull_meV_per_atom": 121}, "notes_on_the_results": {"notes": ["By their coarse meshes of k-points, the list's energies can be several meV off.", "The polarisation is averaged over about 0.1 eV, and is negative since it favours the minority spin.", "This is the lowest state found from 14 collinear starts. The list's distances and energies, per Co, are from rougher runs with fewer k-points, on the structure relaxed from parallel spins. With the two compared states relaxed and with the full k-points, the best other state lies 105 meV per Co higher. The list leaves out further states, from +158 up."]}}